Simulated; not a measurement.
{"formula": "SrCaZnP2", "space_group": "Cmc2_1", "property": "large polarons", "method": {"name": "r²SCAN, by Fröhlich's model and Feynman's solution of it, from the band masses, the Born charges and the vibrations at Γ", "program": "dft", "known_error": "In our tests on six simple semiconductors and halides, the electrons' coupling lay within 20% of the value that follows from measurements in five (listed by Devreese, arXiv:cond-mat/0004497) and was half of it in CuCl (whose measured phonon we took from memory), and holes, edges of d or f bands and compounds of Pb, Bi or Po weren't tested."}, "notes": ["Masses are in electron masses, at the polar phonons' energy from each band edge, and α is the Fröhlich coupling. The model leaves out short-range forces, which can trap a carrier whatever its α.", "Here k is in the reciprocal vectors of the cell that is given.", "The remaining notes are on the crystal's structure and ground state.", "The gap in r²SCAN is typically 20 to 30% too narrow, by our tests."], "caution": "Some of these results are doubtful; see the notes after them.", "values": {"electron_frohlich_coupling": 0.745, "electron_polaron_binding_meV": 27, "electron_polaron_mass_m_e": 0.41, "hole_frohlich_coupling": 0.806, "hole_polaron_binding_meV": 29, "hole_polaron_mass_m_e": 0.58, "mean_longitudinal_polar_phonon_meV": 36}, "structure": {"cell": {"a": 4.147, "b": 16.181, "c": 6.949}, "sites": [["Sr", "4a", 0, 0.203, 0], ["Ca", "4a", 0, 0.028, 0.3146], ["Zn", "4a", 0, 0.4083, 0.1597], ["P", "4a", 0, 0.1625, 0.5717], ["P", "4a", 0, 0.4419, 0.5216]], "relaxed_in": "r²SCAN", "starting_structure": "a calculated one from the Open Quantum Materials Database"}, "ground_state": {"method": "r²SCAN", "program": "dft", "energy_above_hull_meV_per_atom": 0, "magnetic_order": "none"}, "notes_on_the_results": {"notes": ["ε∞ is 8.28 and ε₀ is 15.6, and 1/ε∞ − 1/ε₀, as a mean over directions, is 0.0566. The longitudinal polar modes that screen most lie between 27 and 41 meV.", "Electrons, at the zone-boundary point k = (0, 1, 0): the conductivity mass is 0.35, and α uses ⟨√m⟩² = 0.43. Summed over the polar modes, α is 0.74, and with a mean phonon of 35 meV the length √(ħ/2mω) is 15.9 Å. The polaron is bound by 26.5 meV, and its mass is 0.41. With the band's anisotropy, the coupling adds to the polaron's mass, to first order, as α = 0.91 would in a round band. By direction and band, the masses run from about 0.16 to 1.0 or more, so one mass stands for them only roughly.", "Holes, at Γ: the conductivity mass is 0.49, and α uses ⟨√m⟩² = 0.50. Summed over the polar modes, α is 0.81, and with a mean phonon of 35 meV the length √(ħ/2mω) is 14.6 Å. The polaron is bound by 28.7 meV, and its mass is 0.58. With the band's anisotropy, the coupling adds to the polaron's mass, to first order, as α = 0.93 would in a round band. By direction and band, the masses run from about 0.21 to 1.2 or more, so one mass stands for them only roughly.", "Each band within 0.12 eV of an edge is calculated out to 0.4 Å⁻¹ from it, and interpolated smoothly between the calculated directions. The conductivity mass is from the carriers' mean squared speed in those bands, by Boltzmann's weights. Their kT is set to two fifths of the phonons' energy, so that a parabolic band's current would be carried at that energy.", "For the coupling and the range of masses, a band is taken as a parabola in each direction, which understates α and the polaron's mass where it flattens further out. Where it doesn't reach the phonons' energy, the parabola is fitted where it comes nearest to that, and is rough. In the coupling, a split-off band counts by its Boltzmann factor at 300 K, or is left out if it's over 0.04 eV away and flat in some direction. A polaron's mass is the conductivity mass times the factor that Feynman's whole solution gives for the ellipsoid that best fits its band.", "With so narrow a calculated gap, ε∞ and a light band's mass can be far off, and the polarons' values with them."]}, "run_times": {"this_property": ["r²SCAN DFPT Γ-point phonons, permittivity and Born charges with their ground state (10 atoms, 135 k-points, 288-point k-mesh for the density and further k-points of its own for the field's response): 73 s on 16 vCPUs (AMD EPYC).", "r²SCAN single point with band energies, 2 runs (10 atoms, 48 k-points, bands at 56 k-points): 16 to 17 s each on 4 vCPUs (AMD EPYC).", "Together these used 22 vCPU-minutes."]}}